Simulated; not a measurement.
{"formula": "CrSb2", "space_group": "Pnnm", "property": "the band gap as a Kohn–Sham gap plus an explicit derivative discontinuity", "method": {"name": "the GLLB-SC potential, starting from the crystal as relaxed in r²SCAN", "program": "GPAW 26.7.0", "run_in": "GLLB-SC", "in_general": "Kuisma and colleagues' potential (2010) models exact exchange, and jumps when an electron is added. It runs self-consistently on the ground state's structure, in any antiferromagnetic order, without spin–orbit coupling. Against measured gaps (Tran and Blaha's list, 2017), at measured cells, ours err by 0.35 eV without bias for 29 common s–p semiconductors. They average 0.8 eV too high for 19 wide-gap insulators, and 0.9 too low for four copper(I) compounds. GPAW gives the levels and the discontinuity, and our own scripts find the band edges. Any check in JDFTx uses pseudopotentials from an atomic solver of our own, since it can't read GPAW's files.", "caveats": ["GLLB-SC is erratic for antiferromagnets. In our tests Fe₂O₃'s gap lay 2.8 eV over the measured one, and those of MnO, Cr₂O₃, CoO and NiO 0.3 to 1.3 under."]}, "notes": ["GLLB-SC is erratic for antiferromagnets. In our tests Fe₂O₃'s gap lay 2.8 eV over the measured one, and those of MnO, Cr₂O₃, CoO and NiO 0.3 to 1.3 under. Where a second program found a gap too, that differed from GPAW's by up to 0.9 eV."], "caution": "Some of these results are doubtful; see the notes after them.", "structure": {"cell": {"a": 6.085, "b": 6.952, "c": 3.323}, "sites": [["Cr", "2a", 0, 0, 0], ["Sb", "4g", 0.1767, 0.3648, 0]], "relaxed_in": "r²SCAN", "starting_structure": "a measured one from the Crystallography Open Database"}, "values": {"band_gap_in_GLLB-SC_in_eV": 0, "excess_of_the_least_direct_gap_over_the_band_gap_in_GLLB-SC_in_eV": null}, "notes_on_the_results": {"notes": ["Band gap in GLLB-SC, by GPAW, on the structure and in the magnetic order that r²SCAN gave: none, so it is a metal. It keeps the ground state's symmetry and order of moments, so a gapped state with the orbitals or the charges ordered otherwise would be missed. It began from free atoms with the ground state's moments, so a shell that has a choice of orbitals may have filled others than the ground state's.", "With no gap between the Kohn–Sham levels, there is no derivative discontinuity to add.", "Band gap in r²SCAN itself, by our DFT code in the ground state: none, as the valence and conduction bands overlap, by at least 0.36 eV.", "Moments within atomic spheres in GLLB-SC: Cr 3.90 μB (r²SCAN has 3.09)."], "on_the_method": {"caveats": ["Band gap in GLLB-SC, by GPAW, on the structure and in the magnetic order that r²SCAN gave: none, so it is a metal. It keeps the ground state's symmetry and order of moments, so a gapped state with the orbitals or the charges ordered otherwise would be missed. It began from free atoms with the ground state's moments, so a shell that has a choice of orbitals may have filled others than the ground state's."]}}, "run_times": {"this_calculation": ["GPAW, GLLB-SC ground state and band-edge search (12 atoms, 100 k-points, spin-polarised): 21 min on 16 vCPUs (AMD EPYC)."]}}